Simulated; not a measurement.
{"fragment": "CH2C(CH2)CHO", "formula": "C4H5O", "face": "Ru(0001)", "about": "Part of a network of reactions for the thermal atomic layer deposition of Ru on itself. The slab was cut from the crystal at rev-vdW-DF2's lattice (a = 2.711, c = 4.276 Å), and is 6.4 Å thick, with its lowest 50% of atoms held. In rev-vdW-DF2's tests of this slab with Cl, CO and an adatom, a finer k-mesh than the energies' moved an energy of adsorption by up to 0.01 eV (0.5%), a wider cell (where the site was the same) by 0.01 eV (0.6%), and more held layers by 0.07 eV (3.3%), where the percentages are of those energies' mean size.", "method": "Plane-wave PAW DFT. rev-vdW-DF2 made the structures and vibrations, from starts that learned potentials proposed, and r²SCAN+rVV10, optB88-vdW and RPBE are single points on those structures. optB88-vdW is close kin to rev-vdW-DF2, so their agreement shows little, and RPBE has no dispersion, so it binds large fragments too weakly. A star marks what is adsorbed. Each fragment is alone in its cell on a clean face, where a film that grows is crowded and rough. Energies are electronic, with no zero-point energy unless they say so. The slab is Ru64, with its lowest 32 atoms held, in a cell of 1.02 nm² by 22.5 Å, with a dipole correction. Its k-mesh is 2×2 shifted for structures and 3×3 shifted for energies, which are extrapolated from a Gaussian smearing of 0.2 eV. Each energy had a search for lower electronic states. rev-vdW-DF2's also tested for a magnet, and the other methods have spin only where it found one. Free molecules and solids were relaxed in rev-vdW-DF2 too, in cells and meshes of their own, and each method has one cutoff for them and the slab. Atoms count as bonded within 1.22 times the sum of their covalent radii plus 0.1 Å, and hollows of different stacking aren't told apart. Wavenumbers are with the slab held still, so by the reduced mass the stretch of a bond to one of its atoms is too low, by up to about half where that atom is much the lighter.", "search": "The learned potential PET-MAD relaxed 64 starts, which were made by docking it at random sites. It then tried 32 changes to the lowest. Another learned potential relaxed 96 more starts. DFT relaxed 5 of the proposed structures.", "known_errors": ["Against 9 binding energies of H, O and small molecules on Ru, Rh and Ir, derived from measurements, the mean absolute error was 0.33 eV (29% of the mean size) in rev-vdW-DF2, 0.49 (43%) in r²SCAN+rVV10, 0.33 (29%) in optB88-vdW and 0.29 (25%) in RPBE. In rev-vdW-DF2, all of them were too strong. RPBE's error is mostly that of NH₃ and two alkanes, which it binds too weakly or not at all. In rev-vdW-DF2, 7 differences between them of over 0.2 eV (0.61 on average) were 25% off, and 100% had the right sign. So rev-vdW-DF2 missed our pass mark (0.2 eV and 25%, with differences under 50% off and 85% right in sign). Trends between faces are barely tested. No measured case had a halogen, a precursor or a large ligand, or was on Mo or a compound.", "A random 75 early fragments were searched again, about three times as hard and from another seed. In rev-vdW-DF2 that found a state over 0.1 eV lower (3% of a mean formation energy) in 6 of them, by at most 0.8 eV. The larger ones among them had had about 50 to 65 starts on PET-MAD, where later ones have 112."], "formation_energy_eV": {"reaction": "4 CH4(g) + H2O(g) → CH2C(CH2)CHO* + 6.5 H2(g)", "rev-vdW-DF2": 2.9, "r²SCAN+rVV10": 3.21, "optB88-vdW": 2.91, "RPBE": 4.94, "range": "2.04 eV, 58% of their mean size (0.31 eV without RPBE)", "signs": "agree"}, "in_rev-vdW-DF2": {"bonded": "C to 1 Ru (×3); O to 1 Ru", "bonds_to_the_slab_Å": {"C1–Ru(s)": [2.16], "C5–Ru(s)": [2.19], "C8–Ru(s)": [2.12], "O10–Ru(s)": [2.15]}, "own_bonds_Å": {"C1–C4": 1.44, "C4–C5": 1.47, "C4–C8": 1.47, "C8–O10": 1.38}, "bader_charge_e": -0.78, "bader_charges_e": {"C1": -0.16, "C4": -0.07, "C5": -0.15, "C8": 0.41, "O10": -0.98}, "work_function_eV": {"clean": 5.3, "with_it": 4.82}, "d_band_centre_of_the_bonded_atoms_when_clean_eV": -1.46, "largest_move_of_a_slab_atom_Å": 0.07, "wavenumbers_cm-1": "97 122 149 286 338 352 388 406 485 554 581 654 705 762 849 890 943 975 993 1045 1212 1293 1310 1405 1416 2960 2982 2993 3034 3068", "poses_and_their_eV_above_it_on_the_structures_mesh": [["C to 1 Ru (×3); O to 1 Ru", 0.0], ["C to 2 Ru (×3); C to 1 Ru; O to 1 Ru", 0.12], ["C to 2 Ru; C to 1 Ru (×3); O to 2 Ru", 0.12], ["C to 1 Ru (×3); C to 2 Ru; H to 1 Ru; O to 1 Ru", 0.21]], "structure_Å": "C1 0.00 0.00 2.17; H2 -0.77 -0.64 2.61; H3 -0.05 1.04 2.50; C4 1.32 -0.58 2.10; C5 1.49 -2.03 2.19; H6 0.68 -2.55 2.72; H7 2.48 -2.36 2.53; C8 2.51 0.27 1.99; H9 3.38 -0.04 2.58; O10 2.40 1.63 1.82; Ru(s) -0.10 -0.16 0.02; Ru(s) 1.30 -2.52 0.06; Ru(s) 2.67 -0.20 -0.07; Ru(s) 1.34 2.18 0.03"}, "run_times": ["a search for a fragment's poses with the learned potential PET-MAD (74 atoms): 221 s on 16 vCPUs (AMD EPYC).", "relaxations with a learned potential, and not DFT (74 atoms): 13 s on one shared H100.", "rev-vdW-DF2 relaxation of a slab, 6 runs (64 to 74 atoms): 29 to 79 s each on 16 vCPUs (AMD EPYC).", "rev-vdW-DF2 single point on a slab, with a search for lower electronic states, 3 runs (64 to 74 atoms): 16 to 312 s each on 16 vCPUs (AMD EPYC).", "r²SCAN+rVV10 single point on a slab, with a search for lower electronic states, 2 runs (64 to 74 atoms): 130 to 198 s each on 16 vCPUs (AMD EPYC).", "optB88-vdW single point on a slab, with a search for lower electronic states, 2 runs (64 to 74 atoms): 32 to 57 s each on 16 vCPUs (AMD EPYC).", "RPBE single point on a slab, with a search for lower electronic states, 2 runs (64 to 74 atoms): 24 to 41 s each on 16 vCPUs (AMD EPYC).", "rev-vdW-DF2 force constants of an adsorbate by finite differences in the DFT code, 2 runs (74 atoms): 383 to 435 s each on 16 vCPUs (AMD EPYC)."]}